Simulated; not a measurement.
{"formula": "LiSmEu2O4", "space_group": "Pnma", "property": "magnetic ground state among collinear orders", "method": {"name": "r²SCAN", "program": "our DFT code", "known_error": "On compounds whose moments are Eu's in our tests, it told rightly whether a magnet has a net moment or is an antiferromagnet in 40 of 65, gave a net moment to 25 of the 51 antiferromagnets, and gave moments to all 6 that have no magnetic order. Its competing phases and elements may have used one too. Put on one zero, their energies agreed within 0.13 meV per atom in nine of ten, but about one magnetic run in fifty ended in another state."}, "notes": ["The moments are spins alone, and a site's is that within a sphere whose radius is about 0.4 of its atom's shortest bond.", "A label such as Eu1 counts that element's sites, in the structure's order.", "The polarisation is averaged over about 0.1 eV.", "Sm is calculated as trivalent, with its 4f electrons held in the core, so their moment and levels are left out. Its PAW file is pslibrary's, regenerated with an added f projector that was set by agreement with VASP.", "r²SCAN can make the volume of a compound of divalent Eu 5% too small.", "r²SCAN can choose the wrong magnetic order in a metal."], "caution": "Some of these results are doubtful; see the notes after them.", "values": {"magnetic_order_without_the_4f_moments_of_Sm": "ferromagnetic", "kind_of_order_is_decided_in_this_method": false, "net_moment_without_the_4f_moments_of_Sm_μB_per_formula_unit": 14.0, "magnetisation_without_the_4f_moments_of_Sm_T": 1.43, "site_moments_without_the_4f_moments_of_Sm_μB": {"Eu1": 6.71, "Eu2": 6.65, "O1": -0.04, "O2": -0.05, "O3": -0.03, "O4": -0.04}, "spin_polarisation_at_fermi_level_percent_without_the_4f_moments_of_Sm": 88, "list_of_orders": [{"order": "parallel spins", "energy_meV_per_magnetic_atom": 0}, {"order": "spins opposed in none of the Eu1–Eu2 pairs at 3.76 Å, all of the Eu2–Eu2 pairs at 3.90 Å, none of the Eu1–Eu2 pairs at 5.10 Å and all at 5.93 Å", "energy_meV_per_magnetic_atom": 1.6}, {"order": "spins opposed in half of the Eu1–Eu2 pairs at 3.76 Å, half of the Eu2–Eu2 pairs at 3.90 Å, half of the Eu1–Eu2 pairs at 5.10 Å and half at 5.93 Å", "energy_meV_per_magnetic_atom": 3.5}, {"order": "spins opposed in all of the Eu1–Eu2 pairs at 3.76 Å, all of the Eu2–Eu2 pairs at 3.90 Å, all of the Eu1–Eu2 pairs at 5.10 Å and all at 5.93 Å", "energy_meV_per_magnetic_atom": 7.7}]}, "structure": {"cell": {"a": 11.442, "b": 3.456, "c": 11.514}, "sites": [["Li", "4c", 0.152, 0.25, 0.09], ["Sm", "4c", 0.3604, 0.25, 0.7958], ["Eu", "4c", 0.1354, 0.25, 0.575], ["Eu", "4c", 0.4015, 0.25, 0.3841], ["O", "4c", 0.0232, 0.25, 0.374], ["O", "4c", 0.2424, 0.25, 0.9566], ["O", "4c", 0.2601, 0.25, 0.2177], ["O", "4c", 0.4391, 0.25, 0.6062]], "relaxed_in": "r²SCAN", "starting_structure": "a calculated one from the Materials Project"}, "ground_state": {"method": "r²SCAN", "program": "our DFT code", "energy_above_hull_meV_per_atom": 18}, "notes_on_the_results": {"notes": ["By their coarse meshes of k-points, the list's energies can be several meV off.", "The magnetic order is undecided, since the lowest states are too close to rank with confidence. One of them has opposed spins and no net moment, and the values are for another. The pairs that O bridges at over 140° are Eu–O–Eu at 5.10 Å (167°) and 5.93 Å (176°).", "This is the lowest state found from 53 collinear starts. The list's distances and energies, per Eu, are from rougher runs with fewer k-points, on the structure relaxed from parallel spins. With the full k-points, and relaxed only where that promised a gain, the best other state lies 1.6 meV per Eu higher. The list leaves out further states, from +3.9 up.", "It isn't a half-metal: the minority spin has a gap of 3.72 eV, but the Fermi level lies 0.13 eV above it. r²SCAN puts europium's filled 4f states too high, which often closes a gap, and then makes its magnetic order and spin polarisation unreliable. In that functional the crystal's electrons nearly fill whole bands, so the real one may well be a semiconductor."]}}